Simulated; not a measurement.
{"property": "binding energies and charge levels of a defect pair", "host": "wurtzite ZnO", "formula": "ZnO", "space_group": "P6_3mc", "defect": "Li on a site of Zn next to a vacancy of O", "symbol": "Li_Zn–v_O", "method": "The defects' values and the gaps are calculated by DFT, and not measured. The main ones are the hybrid HSE06's, with PBE0's and r²SCAN's beside them where those were obtained. The program is the DFT code, a plane-wave PAW code, at 420 eV, with one mean-value k-point in each supercell. In every functional the cell is held at r²SCAN's lattice, and the host's sites and the distances between them are r²SCAN's. At each charge r²SCAN relaxed many starts in the small cell (sites, bonds made or broken, spins and random moves), and the best of those in the main cell. HSE06 then relaxed the best few at the charges that might be stable, with further starts where a carrier might settle on one atom. PBE0, whose gap is wider, relaxed HSE06's lowest states again. Charged cells have Kumagai and Oba's correction (Phys. Rev. B 89, 195205), by our own code, with the static permittivity. Band edges are the perfect crystal's in the same functional, a hybrid's from a coarse mesh plus r²SCAN's change to a fine one, and they aren't shifted to the measured gap. As a check of the size, r²SCAN's lowest structures were relaxed again in the large cell. There is no spin–orbit coupling, dispersion term or vibrational energy. Each run's spin is collinear and fixed. Open shells with no net spin were tried only on dangling bonds in a covalent crystal, or where some moments had turned over by themselves. Holes on separate anions were mostly tried only with parallel spins, so their net spin is undecided.", "known_error": "Against 60 measured levels of pairs, most of them in Si and none a deep one in an oxide, this method's HSE06 missed by 0.09 eV on average and by at most 0.42, so close levels or spins may be in the wrong order, and 14 of the 60 came out metastable or at or beyond a band's edge. Against 18 measured binding energies HSE06 missed by 0.21 eV on average and by at most 0.74, nearly always binding too strongly. Other functionals' values weren't checked against measurements. Levels in wide-gap oxides and nitrides are probably less sure, since they move with the share of exact exchange. The large cell moved about 95% of r²SCAN's levels and bindings by 0.09 eV or less, though it tends to move a layered host's further. Searching 61 defects again, with three times the random moves, found a lower state in HSE06 for 5 of them, by 0.2 to 0.5 eV, and at 7 of 183 stable charges.", "definitions": "The two parts are nearest neighbours of their kinds of site, and an interstitial lies beside its partner or on an atom beside it. A binding energy is the separate parts' energy less the pair's, so it's positive where they attract. At a fixed charge the parts share it in the cheapest way that their counted states allow, which may leave a hole (h⁺) or an electron (e⁻) to the crystal. At a given Fermi level each has its own stable charge, and electrons come and go at that level. A neutral defect is the lowest of its neutral state and its charged ones with their carriers given to the crystal, at the band's edge or self-trapped. Each charge has the lowest sites, shape and spin that were found for it, so a level may join states on unlike sites. Levels are thermodynamic. Stable charges, structures and unlabelled values are HSE06's. A level at or just beyond an edge is of a localised state, and may lie inside the real gap, above all where HSE06's is too narrow. Another functional's values are for the same charges, from its own valence band, and may lie outside its own gap. They're left out where no such state was obtained in it, or its lowest isn't counted. A state isn't counted if a carrier has over 30% of its weight spread on the far half of the atoms, so shallow, hydrogen-like levels are missing, and such a donor or acceptor shows as charged across the gap. Nor is one in which the host breaks down at an extreme charge, by joining its anions with more holes than the parts bring or by further atoms leaving their sites, though most that have a milder charge's shape do count, as do most pairs with v_O at +2. Such states weren't searched in full. A state's energy is its cell's less the perfect cell's, with its electrons exchanged at the valence band's top and no reservoir for its atoms. Its nearest atoms are in Å from its middle. An atom's moment is the spin in its share of the cell, which can be a neighbour's dangling bond's. A small v is a vacancy.", "notes_with_values_in_HSE06_unless_they_name_another_method": ["Some of these results are doubtful; see the notes after them."], "band_gap_eV": {"HSE06": 2.53, "PBE0": 3.21, "r2SCAN": 1.24}, "binding_energies": {"at_fixed_charge": [{"reaction": "Li_Zn(-1) + v_O(+2) → Li_Zn–v_O(+1)", "binding_eV": {"HSE06": 1.39, "PBE0": 1.4, "r2SCAN": 1.31, "r2SCAN_in_the_large_cell": 1.29}}, {"reaction": "Li_Zn(-1) + v_O(0) → Li_Zn–v_O(-1)", "binding_eV": {"HSE06": 0.21, "PBE0": 0.21, "r2SCAN": 0.21, "r2SCAN_in_the_large_cell": 0.2}}], "by_fermi_level_in_HSE06": [{"fermi_level": "the valence band's top", "reaction": "Li_Zn(0) + v_O(+2) + e⁻ → Li_Zn–v_O(+1)", "binding_eV": {"HSE06": 1.26}}, {"fermi_level": "mid-gap", "reaction": "Li_Zn(-1) + v_O(+2) → Li_Zn–v_O(+1)", "binding_eV": {"HSE06": 1.39}}, {"fermi_level": "the conduction band's bottom", "reaction": "Li_Zn(-1) + v_O(0) → Li_Zn–v_O(-1)", "binding_eV": {"HSE06": 0.21}}], "between_neutral_defects_in_HSE06": {"binding_eV": {"HSE06": 2.06}, "with_their_carriers_in_the_crystal": []}, "further_apart_in_r2SCAN": {"charge": 1, "about": "Some pairings beyond nearest neighbours, on the nearest pair's kinds of site, each relaxed once at its spin, with no search. A negative energy means that it's bound more strongly.", "pairings": [{"sites_apart_Å": 3.23, "energy_above_the_nearest_pair_eV": {"r2SCAN": 0.45}}, {"sites_apart_Å": 3.79, "energy_above_the_nearest_pair_eV": {"r2SCAN": 0.52}}, {"sites_apart_Å": 3.79, "energy_above_the_nearest_pair_eV": {"r2SCAN": 0.54}}, {"sites_apart_Å": 4.57, "energy_above_the_nearest_pair_eV": {"r2SCAN": 0.54}}, {"sites_apart_Å": 4.57, "energy_above_the_nearest_pair_eV": {"r2SCAN": 0.58}}]}}, "stable_charges_in_HSE06": [1, -1], "charge_transition_levels": [{"transition": "(+1/-1)", "above_valence_band_eV": {"HSE06": 2.22, "PBE0": 2.6, "r2SCAN": 1.23, "r2SCAN_in_the_large_cell": 1.21}, "below_conduction_band_in_HSE06_eV": 0.31}], "levels_of_metastable_charges_between": [{"transition": "(+1/0)", "above_valence_band_eV": {"HSE06": 2.45, "r2SCAN": 1.47}, "below_conduction_band_in_HSE06_eV": 0.08}, {"transition": "(0/-1)", "above_valence_band_eV": {"HSE06": 1.99, "r2SCAN": 0.99}, "below_conduction_band_in_HSE06_eV": 0.54}], "parts_alone": {"Li_Zn": {"stable_charges_in_HSE06": [0, -1], "charge_transition_levels": [{"transition": "(0/-1)", "above_valence_band_eV": {"HSE06": 0.13, "PBE0": 0.5}, "below_conduction_band_in_HSE06_eV": 2.4}]}, "v_O": {"stable_charges_in_HSE06": [2, 0], "charge_transition_levels": [{"transition": "(+2/0)", "above_valence_band_eV": {"HSE06": 1.63, "PBE0": 2.0, "r2SCAN": 0.67, "r2SCAN_in_the_large_cell": 0.66}, "below_conduction_band_in_HSE06_eV": 0.9}], "levels_of_metastable_charges_between": [{"transition": "(+2/+1)", "above_valence_band_eV": {"HSE06": 1.9, "PBE0": 2.27, "r2SCAN": 0.96, "r2SCAN_in_the_large_cell": 0.95}, "below_conduction_band_in_HSE06_eV": 0.63}, {"transition": "(+1/0)", "above_valence_band_eV": {"HSE06": 1.36, "PBE0": 1.73, "r2SCAN": 0.39, "r2SCAN_in_the_large_cell": 0.38}, "below_conduction_band_in_HSE06_eV": 1.17}]}}, "states": [{"method": "HSE06", "charge": 1, "stable_for_fermi_levels_eV": [0.0, 2.22], "net_spin_μB": 0, "structure": "One Li lies 0.42 Å from a 4-fold site of Zn, with 3 O at 1.86 to 1.87 Å. A 4-fold site of O is empty, 2.39 Å from the Li.", "energy_eV": {"HSE06": 3679.996}, "of_which_Kumagai_Oba_correction_eV": 0.028, "nearest_atoms": ["Li 0.98 -0.57 0.38", "O 2.25 0.56 -0.37", "O 0.65 -2.23 -0.38", "O 0.63 -0.37 2.21", "Zn -2.96 -0.59 0.39", "Zn -0.97 2.87 0.40", "Zn -0.96 0.56 -2.90"], "next_state_found": {"method": "HSE06", "higher_by_eV": {"HSE06": 0.08}, "net_spin_μB": 0, "structure": "One Li lies 0.46 Å from a 4-fold site of Zn, with 3 O at 1.87 Å. A 4-fold site of O is empty, 2.44 Å from the Li."}}, {"method": "HSE06", "charge": 0, "stable_for_fermi_levels_eV": null, "net_spin_μB": 1, "structure": "One Li lies 0.34 Å from a 4-fold site of Zn, with 3 O at 1.87 to 1.88 Å. A 4-fold site of O is empty, 2.31 Å from the Li. Its largest moments, in μB, are 0.20 on Zn, 0.20 on Zn and 0.18 on Zn.", "energy_eV": {"HSE06": 3682.45}, "of_which_Kumagai_Oba_correction_eV": 0}, {"method": "HSE06", "charge": -1, "stable_for_fermi_levels_eV": [2.22, 2.53], "net_spin_μB": 0, "structure": "One Li lies on a 4-fold site of Zn, with 3 O at 1.89 to 1.90 Å. A 4-fold site of O is empty, 2.25 Å from the Li.", "energy_eV": {"HSE06": 3684.442}, "of_which_Kumagai_Oba_correction_eV": 0.298, "nearest_atoms": ["Li 0.92 -0.53 0.36", "Zn -2.34 -0.23 0.16", "Zn -0.97 2.14 0.15", "Zn -0.97 0.56 -2.06", "O 0.72 -2.27 -0.34", "O 2.33 0.52 -0.35", "O 0.72 -0.41 2.25"]}], "search": {"charges_tried": [-3, -2, -1, 0, 1, 2], "r2SCAN_relaxations_in_the_small_cell": 220, "r2SCAN_relaxations_in_the_main_cell": 17, "HSE06_relaxations": 12}, "host_crystal": {"lattice": "relaxed in r²SCAN", "primitive_cell_Å": ["3.2351 0.0000 0.0000", "-1.6176 2.8017 0.0000", "0.0000 0.0000 5.2112"], "atoms_Å": ["Zn 0.0000 1.8678 5.2096", "Zn 1.6176 0.9339 2.6040", "O 0.0000 1.8678 1.9767", "O 1.6176 0.9339 4.5823"], "static_permittivity_in_r2SCAN_xx_yy_zz": [8.8, 8.8, 9.7], "supercells": {"small": {"atoms": 72, "nearest_image_Å": 10}, "main": {"atoms": 140, "nearest_image_Å": 12.4, "matrix": [[2, 4, -1], [1, -3, -1], [-4, -3, -1]], "k_point": [0.23, -0.23, 0.25]}, "large": {"atoms": 280, "nearest_image_Å": 16}}}, "notes_on_the_results": {"notes_with_values_in_HSE06_unless_they_name_another_method": ["Li_Zn(0) has a state whose carrier is too diffuse for this cell (36% of it is on the far half of the atoms), which isn't counted. As the cell gives it, it would be stable by up to 0.06 eV, so a level near that band may be missing.", "HSE06 probably holds Li_Zn's hole far too weakly. Published DFT with a correction for holes (Lany and Zunger, 2009, arXiv:0905.0018) finds a deep acceptor, with the hole on one O and (0/-1) at 0.86 eV above the valence band. If so, whatever rests on neutral Li_Zn, or on a Fermi level at that band, is off by as much as the levels differ."]}, "run_times": ["search of many r²SCAN relaxations, four at a time, in the small cell, 10 runs (71 to 72 atoms): 297 to 931 s each on 16 vCPUs (AMD EPYC).", "r²SCAN relaxation, in the main cell, 23 runs: 40 to 199 s each on 8 vCPUs (AMD EPYC).", "HSE06 band edges, in the primitive cell (4 atoms): 8 s on 32 vCPUs (AMD EPYC).", "r²SCAN band edges, in the primitive cell, 2 runs (4 atoms): 5 to 10 s each on 32 vCPUs (AMD EPYC).", "HSE06 relaxation, in the main cell, 13 runs: 5 to 25 s each on one H100.", "r²SCAN relaxation, in the large cell: 57 s on 32 vCPUs (AMD EPYC).", "r²SCAN relaxation, in the large cell, 2 runs: 5 to 6 s each on one H100.", "PBE0 relaxation, in the main cell, 3 runs: 5 to 6 s each on one H100.", "PBE0 band edges, in the primitive cell (4 atoms): 7 s on 32 vCPUs (AMD EPYC)."]}